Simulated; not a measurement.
{"formula": "Y2Co3Al9", "space_group": "Cmcm", "property": "surface energy and work function", "of": {"face": "(1 1 0)", "termination": "Al, with YCo2Al5 at 0.73 Å beneath it as cut"}, "method": {"name": "r²SCAN on a slab", "program": "dft", "known_error": "In our r²SCAN tests, work functions were 0.2 eV too low on average and up to 0.7 (37 faces of 16 crystals), and five elements' mean surface energies within 21% of measurement; compounds' are untested."}, "notes": ["The slab has no spin, so any moment that Co would take up at the face is left out.", "The surface stress is rough: in our test on one face of a metal, it went from 0.8 to 1.9 N/m with the mesh and the thickness.", "The slab is bare and stoichiometric. A learned potential (PET-OMat) chose its cut and starting positions, from which r²SCAN relaxed it. A reconstruction may have been missed, and no other thickness was tried."], "values": {"surface_energy_J_per_m2": 1.68, "work_function_eV": 4.32, "tensile_surface_stress_averaged_over_directions_N_per_m": 2.5, "outer_atoms_move_out_from_slab_middle_A": {"Al": -0.04}}, "structure": {"cell": {"a": 12.646, "b": 7.432, "c": 9.242}, "sites": [["Y", "8g", 0.1597, 0.1676, 0.25], ["Co", "4a", 0, 0, 0], ["Co", "8e", 0.329, 0, 0], ["Al", "4c", 0, 0.8736, 0.25], ["Al", "8f", 0, 0.3321, 0.0374], ["Al", "8g", 0.1073, 0.5538, 0.25], ["Al", "16h", 0.1688, 0.1667, 0.571]], "relaxed_in": "r²SCAN", "starting_structure": "a measured one from the Crystallography Open Database", "slab": {"atoms": 56, "thickness_A": 12.8, "surface_cell": {"a": 7.33, "b": 9.24, "gamma": 90.0}}}, "ground_state": {"method": "r²SCAN", "program": "dft", "energy_above_hull_meV_per_atom": 0, "magnetic_order": "none"}, "notes_on_the_results": {"notes": ["The cut breaks 29.5 Al–Al (2.59 to 3.10 Å), 11.8 Co–Al (2.52 to 2.56 Å) and 8.9 Y–Al (2.95 to 2.99 Å) bonds per nm², for the two new faces together."]}, "run_times": {"this_property": ["The learned potential PET-OMat, first guess at the structure, which DFT may not use (28 atoms): 15 s on 4 vCPUs (AMD EPYC).", "The learned potential PET-OMat, screening and relaxations of candidate slabs, 4 runs: from 1.9 min (at most 112 atoms, 1 face) to 7.7 min (at most 112 atoms, 12 faces) on 16 vCPUs (AMD EPYC), summing to 14 min.", "r²SCAN relaxation in a fixed cell (56 atoms, 20 k-points, cell with vacuum, 6 steps): 4 s on one H100 GPU.", "r²SCAN relaxation in a fixed cell (56 atoms, 25 k-points, cell with vacuum, 4 steps): 62 s on 16 vCPUs (AMD EPYC).", "r²SCAN single point, 5 runs: from 2.3 min (28 atoms, 8×8×8 k-mesh) to 9.4 min (56 atoms, 64 k-points, cell with vacuum) on 4 vCPUs, summing to 22 min.", "r²SCAN relaxation in a fixed cell (56 atoms, 20 k-points, cell with vacuum, 4 steps): 40 s on 16 vCPUs (AMD EPYC).", "r²SCAN single point (56 atoms, 48 k-points, cell with vacuum): 58 s on 16 vCPUs (AMD EPYC).", "Together these used 6.0 vCPU-hours and 4 s of an H100.", "These runs were for 3 cuts of its faces together."]}}